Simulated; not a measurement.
{"series": "Ions by the loss of I from GeMeₙI, in the gas", "what_changes": "the number of Me ligands, n", "about": "These values are gathered from the members' own records, and the series may have further members that aren't given here. A pair of members is compared in the methods that have both. The methods disagree on it if two put it in opposite orders, each by more than any stated margin, and it's otherwise too close to tell if one is within that margin. Signs are counted likewise. A percentage is null where the mean size is within the margin. Agreement between methods doesn't show that they're right.", "quantities": [{"quantity": "the threshold at 0 K of dissociative attachment, with the electron on what is lost, in eV", "methods_and_checks": ["A threshold is the least energy that an electron has to bring for the parts at rest, with no barrier or resonance calculated, and a negative one means that the step gives out energy. Single points in PySCF, in a triple-zeta basis with diffuse functions (quadruple zeta for CCSD(T)), on ωB97X-D3(BJ) structures, with a shared spin–orbit shift and, unless the value is vertical, zero-point energy. A member may never have been made. Each ion has the lowest form that any start reached. Other isomers weren't searched for, and may lie lower. Thresholds of attachment aren't checked against measurements."], "members": [{"member": "e⁻ + GeI → Ge + I⁻", "note": "One determinant may give only part of the spin–orbit lowering of the free Ge, so thresholds that produce it may be too high.", "ωB97M-V": -0.15, "PBE0-D3(BJ)": 0.01, "r²SCAN-D4": 0.02, "B2GP-PLYP-D3(BJ)": 0.0, "CCSD(T)": -0.16}, {"member": "e⁻ + GeMeI → GeMe + I⁻", "ωB97M-V": -0.13, "PBE0-D3(BJ)": -0.02, "r²SCAN-D4": -0.06, "B2GP-PLYP-D3(BJ)": 0.01, "CCSD(T)": -0.11}, {"member": "e⁻ + GeMe2I → GeMe2 + I⁻", "note": "GeMe2 keeps 1 imaginary mode, of up to 65i cm⁻¹, which pushing the atoms that way didn't remove.", "ωB97M-V": -1.14, "PBE0-D3(BJ)": -0.88, "r²SCAN-D4": -0.86, "B2GP-PLYP-D3(BJ)": -0.94, "CCSD(T)": -1.1}, {"member": "e⁻ + GeMe3I → GeMe3 + I⁻", "ωB97M-V": 0.19, "PBE0-D3(BJ)": 0.23, "r²SCAN-D4": 0.13, "B2GP-PLYP-D3(BJ)": 0.31, "CCSD(T)": 0.22}], "agreement": {"margin": 0.05, "all methods": {"on_each_member's_sign": {"agree": 2, "disagree": 0, "too_close_to_tell": 2}, "on_each_pair's_order": {"agree": 5, "disagree": 0, "too_close_to_tell": 1}}, "PBE0-D3(BJ) against ωB97M-V": {"on_each_member's_sign": {"agree": 2, "disagree": 0, "too_close_to_tell": 2}, "on_each_pair's_order": {"agree": 5, "disagree": 0, "too_close_to_tell": 1}, "mean_difference": 0.142, "mean_absolute_difference_as_percent_of_the_mean_size": 35.4, "mean_absolute_difference_in_changes_between_members_as_percent_of_their_mean_size": 17.7}, "r²SCAN-D4 against ωB97M-V": {"on_each_member's_sign": {"agree": 3, "disagree": 0, "too_close_to_tell": 1}, "on_each_pair's_order": {"agree": 5, "disagree": 0, "too_close_to_tell": 1}, "mean_difference": 0.115, "mean_absolute_difference_as_percent_of_the_mean_size": 36.0, "mean_absolute_difference_in_changes_between_members_as_percent_of_their_mean_size": 27.9}, "B2GP-PLYP-D3(BJ) against ωB97M-V": {"on_each_member's_sign": {"agree": 2, "disagree": 0, "too_close_to_tell": 2}, "on_each_pair's_order": {"agree": 5, "disagree": 0, "too_close_to_tell": 1}, "mean_difference": 0.152, "mean_absolute_difference_as_percent_of_the_mean_size": 37.9, "mean_absolute_difference_in_changes_between_members_as_percent_of_their_mean_size": 6.2}, "CCSD(T) against ωB97M-V": {"on_each_member's_sign": {"agree": 4, "disagree": 0}, "on_each_pair's_order": {"agree": 5, "disagree": 0, "too_close_to_tell": 1}, "mean_difference": 0.02, "mean_absolute_difference_as_percent_of_the_mean_size": 6.2, "mean_absolute_difference_in_changes_between_members_as_percent_of_their_mean_size": 4.0}}}, {"quantity": "the threshold at 0 K of dissociative ionisation, in eV", "methods_and_checks": ["A threshold is the least energy that an electron has to bring for the parts at rest, with no barrier or resonance calculated, and a negative one means that the step gives out energy. Single points in PySCF, in a triple-zeta basis with diffuse functions (quadruple zeta for CCSD(T)), on ωB97X-D3(BJ) structures, with a shared spin–orbit shift and, unless the value is vertical, zero-point energy. A member may never have been made. Each ion has the lowest form that any start reached. Other isomers weren't searched for, and may lie lower. The check that follows covers only the members that are marked as within it. On 16 measured thresholds of dissociative ionisation (of halomethanes, three hydrides and three carbonyls), ωB97M-V is off by a mean of 0.25 eV (2.1%), which passes the limit of 3% that was set beforehand, as do its trends."], "members": [{"member": "e⁻ + GeI → Ge⁺ + I + 2 e⁻", "ωB97M-V": 10.43, "PBE0-D3(BJ)": 10.8, "r²SCAN-D4": 10.98, "B2GP-PLYP-D3(BJ)": 10.63, "CCSD(T)": 10.57}, {"member": "e⁻ + GeMeI → GeMe⁺ + I + 2 e⁻", "ωB97M-V": 9.69, "PBE0-D3(BJ)": 9.97, "r²SCAN-D4": 10.06, "B2GP-PLYP-D3(BJ)": 9.88, "CCSD(T)": 9.83}, {"member": "e⁻ + GeMe2I → GeMe2⁺ + I + 2 e⁻", "ωB97M-V": 9.62, "PBE0-D3(BJ)": 9.82, "r²SCAN-D4": 9.87, "B2GP-PLYP-D3(BJ)": 9.78, "CCSD(T)": 9.79}, {"member": "e⁻ + GeMe3I → GeMe3⁺ + I + 2 e⁻", "ωB97M-V": 9.35, "PBE0-D3(BJ)": 9.47, "r²SCAN-D4": 9.5, "B2GP-PLYP-D3(BJ)": 9.48, "CCSD(T)": 9.49}], "agreement": {"margin": 0.05, "all methods": {"on_each_member's_sign": {"agree": 4, "disagree": 0}, "on_each_pair's_order": {"agree": 5, "disagree": 0, "too_close_to_tell": 1}}, "PBE0-D3(BJ) against ωB97M-V": {"on_each_member's_sign": {"agree": 4, "disagree": 0}, "on_each_pair's_order": {"agree": 6, "disagree": 0}, "mean_difference": 0.243, "mean_absolute_difference_as_percent_of_the_mean_size": 2.5, "mean_absolute_difference_in_changes_between_members_as_percent_of_their_mean_size": 25.1}, "r²SCAN-D4 against ωB97M-V": {"on_each_member's_sign": {"agree": 4, "disagree": 0}, "on_each_pair's_order": {"agree": 6, "disagree": 0}, "mean_difference": 0.33, "mean_absolute_difference_as_percent_of_the_mean_size": 3.4, "mean_absolute_difference_in_changes_between_members_as_percent_of_their_mean_size": 39.9}, "B2GP-PLYP-D3(BJ) against ωB97M-V": {"on_each_member's_sign": {"agree": 4, "disagree": 0}, "on_each_pair's_order": {"agree": 6, "disagree": 0}, "mean_difference": 0.17, "mean_absolute_difference_as_percent_of_the_mean_size": 1.7, "mean_absolute_difference_in_changes_between_members_as_percent_of_their_mean_size": 7.3}, "CCSD(T) against ωB97M-V": {"on_each_member's_sign": {"agree": 4, "disagree": 0}, "on_each_pair's_order": {"agree": 5, "disagree": 0, "too_close_to_tell": 1}, "mean_difference": 0.148, "mean_absolute_difference_as_percent_of_the_mean_size": 1.5, "mean_absolute_difference_in_changes_between_members_as_percent_of_their_mean_size": 2.7}}}, {"quantity": "the threshold at 0 K of dissociative attachment, with the electron on what remains, in eV", "methods_and_checks": ["A threshold is the least energy that an electron has to bring for the parts at rest, with no barrier or resonance calculated, and a negative one means that the step gives out energy. Single points in PySCF, in a triple-zeta basis with diffuse functions (quadruple zeta for CCSD(T)), on ωB97X-D3(BJ) structures, with a shared spin–orbit shift and, unless the value is vertical, zero-point energy. A member may never have been made. Each ion has the lowest form that any start reached. Other isomers weren't searched for, and may lie lower. Thresholds of attachment aren't checked against measurements."], "members": [{"member": "e⁻ + GeI → Ge⁻ + I", "ωB97M-V": 1.62, "PBE0-D3(BJ)": 1.67, "r²SCAN-D4": 1.59, "B2GP-PLYP-D3(BJ)": 1.75, "CCSD(T)": 1.5}, {"member": "e⁻ + GeMeI → GeMe⁻ + I", "ωB97M-V": 2.08, "PBE0-D3(BJ)": 2.1, "r²SCAN-D4": 1.98, "B2GP-PLYP-D3(BJ)": 2.18, "CCSD(T)": 2.0}, {"member": "e⁻ + GeMe2I → GeMe2⁻ + I", "ωB97M-V": 1.32, "PBE0-D3(BJ)": 1.51, "r²SCAN-D4": 1.45, "B2GP-PLYP-D3(BJ)": 1.48, "CCSD(T)": 1.3}, {"member": "e⁻ + GeMe3I → GeMe3⁻ + I", "ωB97M-V": 1.9, "PBE0-D3(BJ)": 2.1, "r²SCAN-D4": 2.01, "B2GP-PLYP-D3(BJ)": 2.06, "CCSD(T)": 1.9}], "agreement": {"margin": 0.05, "all methods": {"on_each_member's_sign": {"agree": 4, "disagree": 0}, "on_each_pair's_order": {"agree": 5, "disagree": 0, "too_close_to_tell": 1}}, "PBE0-D3(BJ) against ωB97M-V": {"on_each_member's_sign": {"agree": 4, "disagree": 0}, "on_each_pair's_order": {"agree": 5, "disagree": 0, "too_close_to_tell": 1}, "mean_difference": 0.115, "mean_absolute_difference_as_percent_of_the_mean_size": 6.6, "mean_absolute_difference_in_changes_between_members_as_percent_of_their_mean_size": 26.6}, "r²SCAN-D4 against ωB97M-V": {"on_each_member's_sign": {"agree": 4, "disagree": 0}, "on_each_pair's_order": {"agree": 5, "disagree": 0, "too_close_to_tell": 1}, "mean_difference": 0.0275, "mean_absolute_difference_as_percent_of_the_mean_size": 5.3, "mean_absolute_difference_in_changes_between_members_as_percent_of_their_mean_size": 32.4}, "B2GP-PLYP-D3(BJ) against ωB97M-V": {"on_each_member's_sign": {"agree": 4, "disagree": 0}, "on_each_pair's_order": {"agree": 6, "disagree": 0}, "mean_difference": 0.138, "mean_absolute_difference_as_percent_of_the_mean_size": 7.9, "mean_absolute_difference_in_changes_between_members_as_percent_of_their_mean_size": 8.2}, "CCSD(T) against ωB97M-V": {"on_each_member's_sign": {"agree": 4, "disagree": 0}, "on_each_pair's_order": {"agree": 6, "disagree": 0}, "mean_difference": -0.055, "mean_absolute_difference_as_percent_of_the_mean_size": 3.2, "mean_absolute_difference_in_changes_between_members_as_percent_of_their_mean_size": 16.4}}}]}